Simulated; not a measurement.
{"formula": "Ta2W2Ru", "space_group": "I4/mmm", "property": "relaxed structure and formation energy", "method": {"name": "r²SCAN", "program": "dft", "known_error": "On alloys and other crystals with few anions or none in our tests, it missed measured formation enthalpies by 0.05 eV per atom and volumes by 1.5% on average. Its competing phases and elements may have used any of our builds. Put on one zero, their energies agreed within 0.13 meV per atom in nine of ten, but about one magnetic run in fifty ended in another state."}, "notes": ["A learned potential took the relaxation's first steps, and DFT finished it. No distortion of lower symmetry was looked for, except any that an order of spins or orbitals brings, so the crystal may be unstable against one.", "The values with spin–orbit coupling rest on a further run, with no atom moved. All the others leave it out.", "The hull is built from a list of measured and predicted phases of these elements, in the same method. Most of those were relaxed by a learned potential and then loosely by DFT, which in a few left the potential's cell as it was.", "In our tests the cohesive energies of 22 transition metals missed by 0.4 eV per atom on average, and a compound carries its elements' errors in proportion.", "The states at the Fermi level are averaged over about 0.1 eV.", "The formation energy is relative to bcc Ta, bcc W and hcp Ru.", "Our list of phases has no other structure of this formula, so none was compared."], "values": {"formation_energy_eV_per_atom": -0.239, "energy_above_hull_meV_per_atom": 23, "cohesive_energy_eV_per_atom": 7.87, "band_gap_eV": 0.0, "states_at_fermi_level_per_eV_per_atom": 0.65, "unenhanced_sommerfeld_coefficient_mJ_per_K2_per_mol_of_atoms": 1.54, "density_g_per_cm3": 17.02, "volume_Å3_per_atom": 16.21, "magnetic_order": "none", "formation_energy_with_spin_orbit_eV_per_atom": -0.244, "band_gap_with_spin_orbit_eV": 0.0, "states_at_fermi_level_with_spin_orbit_per_eV_per_atom": 0.63, "dimensions_of_bonding": 3, "is_polar": false, "nearest_neighbours_Å": {"W–W": 2.73, "Ta–Ru": 2.75}, "neighbours": {"Ta": "4 Ru at 2.75 Å, 5 W (4 at 2.79 and 1 at 3.18 Å) and 5 Ta (1 at 3.16 and 4 at 3.19 Å)", "W": "8 W (4 at 2.73 and 4 at 3.19 Å), 5 Ta (4 at 2.79 and 1 at 3.18 Å) and 1 Ru at 3.22 Å", "Ru": "8 Ta at 2.75 Å, 4 Ru at 3.19 Å and 2 W at 3.22 Å"}, "lowest_mixture_of_other_formulas": [{"formula": "Ta2WRu", "space_group": "P4/mmm", "share_of_atoms": 0.6, "formation_energy_eV_per_atom": -0.327, "structure_is_from": "OQMD"}, {"formula": "TaW5", "space_group": "Cmmm", "share_of_atoms": 0.3, "formation_energy_eV_per_atom": -0.076, "structure_is_from": "Alexandria"}, {"formula": "TaRu", "space_group": "P2/m", "share_of_atoms": 0.1, "formation_energy_eV_per_atom": -0.429, "structure_is_from": "our own calculations"}], "energy_above_that_mixture_meV_per_atom": 23}, "structure": {"cell": {"a": 3.185, "c": 15.976}, "sites": [["Ta", "4e", 0, 0, 0.401], ["W", "4e", 0, 0, 0.2017], ["Ru", "2a", 0, 0, 0]], "relaxed_in": "r²SCAN", "before_relaxation": {"source": "a calculated one from the Alexandria database", "space_group": "I4/mmm", "cell": {"a": 3.209, "c": 16.007}, "sites": [["Ta", "4e", 0, 0, 0.4015], ["W", "4e", 0, 0, 0.2019], ["Ru", "2a", 0, 0, 0]]}}, "notes_on_the_results": {"notes": ["No lower state came from starting with parallel or opposed spins."]}, "run_times": {"relaxation_and_ground_state": ["The learned potential PET-MAD, first guess at the structure, which DFT may not use (5 atoms): 10 s on 4 vCPUs (AMD EPYC).", "r²SCAN single point, 9 runs: from 7 s (5 atoms, 512 k-points, light settings) to 23 s (10 atoms, 256 k-points, spin-polarised, light settings) on 4 vCPUs (AMD EPYC), summing to 1.8 min.", "r²SCAN single point (10 atoms, 288 k-points, spin-polarised, light settings): 16 s on 16 vCPUs (AMD EPYC).", "r²SCAN relaxation, 2 runs (5 atoms): 17 s (576 k-points, 7 steps) and 17 s (1,024 k-points, 4 steps) on 4 vCPUs (AMD EPYC).", "r²SCAN single point with band energies (5 atoms, 576 k-points, bands at 255 k-points): 14 s on 4 vCPUs (AMD EPYC).", "r²SCAN single point with density of states (5 atoms, 243 k-points, 1,944-point k-mesh for the density of states): 12 s on 4 vCPUs (AMD EPYC).", "r²SCAN+SOC single point with density of states (5 atoms, 243 k-points, 1,944-point k-mesh for the density of states): 12 s on 16 vCPUs (AMD EPYC).", "Together these used 19 vCPU-minutes."]}}